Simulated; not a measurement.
{"material": "ZrO2 with Ga on 6.25% of the cation sites and compensating vacancies on 1.56% of the O sites, as a (001) film at 0% biaxial strain", "series": ["Fluorite oxides with 2 Ga on cation sites and 1 anion vacancy, in a cell of 32 formula units, as a (001) film at 0% strain: the host changes", "ZrO2 with 2 X on cation sites and 1 anion vacancy, in a cell of 32 formula units, as a (001) film at 0% strain: the element X changes", "ZrO2 with 2n Ga on cation sites and n anion vacancies, in a cell of 32 formula units, as a (001) film at 0% strain: the number n changes", "ZrO2 with 2 Ga on cation sites and 1 anion vacancy, in a cell of 32 formula units, as a (001) film: the strain changes"], "method": "Plane-wave PAW DFT in our DFT code, with static nuclei, in a neutral periodic cell of 32 formula units, Zr30Ga2O63. Structures were searched with the learned potential PET-MAD, which also proposed the steps, and relaxed on r²SCAN+rVV10's forces at the k-point (¼, ¼, ¼). Values in r²SCAN, PBEsol and LDA are each relaxed again in that functional, on its own lattice, and HSE06's are single points on the r²SCAN+rVV10 structures. Energies, gaps and charges are taken on four k-points that include Γ, after a search for lower electronic states, which also tries spin in the main method, and in the others if the gap is narrow. A gap is between the last filled and the first empty level there, a defect's included. The smooth cutoff is centred at 570 eV, or 510 eV in HSE06. The film is a bulk cell with no surfaces, whose plane is held at this strain from the same composition's stress-free polar phase (positive is tensile). It can stretch and shear out of that plane. The polar phase's long axis is a, its polar and spacer layers alternate along b, and its polar axis is c. Space groups are those of the pure oxides. Each phase was tested for a plateau by relaxing its atoms further, towards 0.001 eV/Å, and then its cell if they moved, and any fall of over 0.5 meV per formula unit was kept. The cations are in one fixed quasi-random arrangement. Coordinations are Hoppe's effective ones, with their weighted bond lengths. PET-MAD tried each compensating vacancy or guest anion on each site in turn, separately in each stress-free phase. The search for the tetragonal phase leans against forms in which Hf and Zr lose their eighth bond, and of two searches for a sevenfold phase, one that keeps it whole is preferred to one that half collapses. Each rival phase is clamped to the same plane, in the lowest of the orientations that fit it best. The polar phase has the film's named orientation, and is listed again in its own lowest one, which is the fair match for its rivals. Lattices are in the first one's axes. The orientations that are tried follow the pure phase's shape and symmetry, so with dopants or vacancies an untried one can lie lower. The other methods keep the main one's orientations, which needn't be their lowest, as the functionals differ in how far they favour a denser one. A phase that wasn't found may last in an orientation that fits less well. Two cells' levels are lined up by the mean electrostatic potential at their O atoms. There is no vibrational, surface or interface energy.", "known_errors": ["The checks against measurements give mean differences, for r²SCAN+rVV10 unless another method is named. Our marks were set beforehand. A value's is in brackets, and changes between compositions or stresses have to be within 50% of their size, with 80% going the right way.", "The polar phase's lattice constants, against measured ones of HfO2 with Ce, Y or Zr and of ZrO2: 0.6% off on 16 values (mark 1%). This met our marks.", "The HSE06 gap, against a film of Hf0.5Zr0.5O2: 6% too high on 1 value (mark 10%). This met our marks.", "The tetragonal phase's energy over the monoclinic's at 0 K, against the heats of that change in hot HfO2 and ZrO2: 28% too high on 2 values (mark 30%); the change is 98% off. This missed our marks.", "Whether the dopants with which one lab found a high remanent polarisation (Y, La, Sr, Ba, Nd, Sm and Er) favour polar over monoclinic HfO2, at 6.25%, more than those with a low one (Al, Ga, In, Mg, Co and Ni): 42 of 42 pairs go the right way. This met our marks. The order within either group wasn't tested.", "Which way HfO2's phases move with more Y, Sr, Ba, Mg or Ce, against experiment: 5 of 6 go the right way. This met our marks. The wrong one is Mg's.", "Other dopants weren't checked, nor the effects of vacancies or strain.", "VASP's r²SCAN+rVV10 differs by 6% on 23 energies (of 36 meV per formula unit on average).", "In undoped crystals, on 33 energies (of 47 meV per formula unit on average), the differences from the RPA are 6% for r²SCAN+rVV10, 33% for r²SCAN, 13% for PBEsol, 35% for LDA and 50% for HSE06.", "A doped cell's stress-free phases are searched twice, the second time harder. So a lower form may remain.", "Another quasi-random arrangement of the dopants changed 84 energies between phases by 24% on average, and 28 meV per formula unit at most."], "energy_over_the_polar_phase_meV_per_formula_unit": {"monoclinic (P2₁/c)": {"r²SCAN+rVV10": -20.0, "r²SCAN": -32.7, "PBEsol": -37.4, "LDA": -24.9, "HSE06": -44.1, "methods_agree_on_the_sign": "yes"}, "antipolar orthorhombic (Pbca)": {"r²SCAN+rVV10": 5.2, "r²SCAN": 10.6, "PBEsol": 5.2, "LDA": 3.0, "HSE06": 13.3, "methods_agree_on_the_sign": "yes"}, "tetragonal (P4₂/nmc)": {"r²SCAN+rVV10": -0.5, "r²SCAN": 2.4, "PBEsol": 1.5, "LDA": -9.9, "HSE06": 4.4, "methods_agree_on_the_sign": "no"}, "best-oriented polar": {"r²SCAN+rVV10": 0.0, "r²SCAN": 0.0, "PBEsol": 0.0, "LDA": 0.0, "HSE06": 0.0, "methods_agree_on_the_sign": "too close to tell"}}, "lowest_of_these": {"r²SCAN+rVV10": "monoclinic", "r²SCAN": "monoclinic", "PBEsol": "monoclinic", "LDA": "monoclinic", "HSE06": "monoclinic"}, "changes": {"from": "ZrO2 with Ga on 6.25% of the cation sites and compensating vacancies on 1.56% of the O sites, stress-free", "the monoclinic (P2₁/c) phase's energy over that of the polar phase in the film's named orientation, in meV per formula unit": {"r²SCAN+rVV10": 7.7, "r²SCAN": 11.3, "PBEsol": 8.1, "LDA": 5.9, "HSE06": 14.4, "methods_agree_on_the_sign": "yes"}, "the antipolar orthorhombic (Pbca) phase's energy over that of the polar phase in the film's named orientation, in meV per formula unit": {"r²SCAN+rVV10": 0.7, "r²SCAN": 1.6, "PBEsol": 0.6, "LDA": -0.1, "HSE06": 1.5, "methods_agree_on_the_sign": "too close to tell"}, "the tetragonal (P4₂/nmc) phase's energy over that of the polar phase in the film's named orientation, in meV per formula unit": {"r²SCAN+rVV10": 4.5, "r²SCAN": 2.8, "PBEsol": 5.5, "LDA": 10.0, "HSE06": 3.0, "methods_agree_on_the_sign": "yes"}, "the polar phase's gap, in eV": {"r²SCAN+rVV10": 0.0, "r²SCAN": -0.01, "PBEsol": -0.01, "LDA": 0.0, "HSE06": 0.0, "methods_agree_on_the_sign": "too close to tell"}, "the polar phase's last filled and first empty levels, in eV": {"HSE06": [0.0, 0.0]}}, "phases": {"polar orthorhombic (Pca2₁)": {"search": "PET-MAD relaxed 17 starts, of which 17 kept this phase, and r²SCAN+rVV10 refined 1.", "r²SCAN+rVV10": {"a_b_c_A": [5.261, 5.051, 5.078], "angles_deg": [90.4, 90.2, 90.0], "volume_per_cation_site_A3": 33.73, "by_element": {"Ga": {"coordination": 4.9, "bond_A": 1.959, "bader_charge_e": 2.01}, "Zr": {"coordination": 6.6, "bond_A": 2.139, "bader_charge_e": 2.69}, "O": {"coordination": 3.3, "bond_A": 2.127, "bader_charge_e": -1.34}}, "mean_anion_shifts_from_fluorite_A": {"tetragonal_along_a": 0.351, "polar_along_c": 0.238, "antipolar_along_c": 0.238}, "mean_stress_in_the_plane_GPa": 0.0, "rms_shift_from_the_pure_phase_A": 0.15}, "r²SCAN": {"a_b_c_A": [5.281, 5.062, 5.091], "angles_deg": [90.4, 90.1, 90.0]}, "PBEsol": {"a_b_c_A": [5.247, 5.041, 5.067], "angles_deg": [90.4, 90.2, 90.0]}, "LDA": {"a_b_c_A": [5.197, 5.007, 5.028], "angles_deg": [90.4, 90.3, 90.0]}, "gap_eV": {"r²SCAN+rVV10": 4.02, "r²SCAN": 4.04, "PBEsol": 3.57, "LDA": 3.6, "HSE06": 5.14}, "lowest_sites_found": [{"what": "anion vacancy", "bonded_sites": ["Ga", "Zr", "Zr"], "nearest_dopant_A": 2.1}]}, "monoclinic (P2₁/c)": {"search": "PET-MAD relaxed 20 starts, of which 20 kept this phase, and r²SCAN+rVV10 refined 4.", "r²SCAN+rVV10": {"a_b_c_A": [5.261, 5.051, 5.282], "angles_deg": [98.5, 90.4, 90.0], "volume_per_cation_site_A3": 34.7, "by_element": {"Ga": {"coordination": 5.2, "bond_A": 1.99, "bader_charge_e": 1.99}, "Zr": {"coordination": 6.6, "bond_A": 2.135, "bader_charge_e": 2.68}, "O": {"coordination": 3.4, "bond_A": 2.127, "bader_charge_e": -1.34}}, "mean_stress_in_the_plane_GPa": -0.2}, "r²SCAN": {"a_b_c_A": [5.281, 5.062, 5.314], "angles_deg": [98.7, 90.4, 90.0]}, "PBEsol": {"a_b_c_A": [5.247, 5.041, 5.291], "angles_deg": [98.9, 90.3, 90.0]}, "LDA": {"a_b_c_A": [5.197, 5.007, 5.236], "angles_deg": [98.8, 90.2, 90.0]}, "gap_eV": {"r²SCAN+rVV10": 4.13, "r²SCAN": 4.13, "PBEsol": 3.56, "LDA": 3.57, "HSE06": 5.22}, "last_filled_and_first_empty_levels'_shifts_from_the_polar_phase_eV": {"HSE06": [-0.07, 0.0]}, "lowest_sites_found": [{"what": "anion vacancy", "bonded_sites": ["Ga", "Zr", "Zr"], "nearest_dopant_A": 2.1}]}, "antipolar orthorhombic (Pbca)": {"search": "PET-MAD relaxed 18 starts, of which 17 kept this phase, and r²SCAN+rVV10 refined 2.", "r²SCAN+rVV10": {"a_b_c_A": [5.261, 5.051, 5.025], "angles_deg": [90.3, 90.5, 90.0], "volume_per_cation_site_A3": 33.38, "by_element": {"Ga": {"coordination": 5.1, "bond_A": 1.987, "bader_charge_e": 2.0}, "Zr": {"coordination": 6.7, "bond_A": 2.144, "bader_charge_e": 2.69}, "O": {"coordination": 3.4, "bond_A": 2.132, "bader_charge_e": -1.34}}, "mean_stress_in_the_plane_GPa": -0.4}, "r²SCAN": {"a_b_c_A": [5.281, 5.062, 5.036], "angles_deg": [90.4, 90.5, 90.0]}, "PBEsol": {"a_b_c_A": [5.247, 5.041, 5.016], "angles_deg": [90.2, 90.5, 90.0]}, "LDA": {"a_b_c_A": [5.197, 5.007, 4.983], "angles_deg": [90.2, 90.5, 90.0]}, "gap_eV": {"r²SCAN+rVV10": 4.04, "r²SCAN": 4.1, "PBEsol": 3.55, "LDA": 3.54, "HSE06": 5.18}, "last_filled_and_first_empty_levels'_shifts_from_the_polar_phase_eV": {"HSE06": [-0.02, 0.02]}, "lowest_sites_found": [{"what": "anion vacancy", "bonded_sites": ["Ga", "Zr", "Zr"], "nearest_dopant_A": 2.1}]}, "tetragonal (P4₂/nmc)": {"search": "PET-MAD relaxed 17 starts, of which 17 kept this phase, and r²SCAN+rVV10 refined 1.", "r²SCAN+rVV10": {"a_b_c_A": [5.261, 5.051, 5.067], "angles_deg": [89.6, 88.9, 90.0], "volume_per_cation_site_A3": 33.65, "by_element": {"Ga": {"coordination": 4.0, "bond_A": 1.884, "bader_charge_e": 1.99}, "Zr": {"coordination": 6.3, "bond_A": 2.141, "bader_charge_e": 2.69}, "O": {"coordination": 3.1, "bond_A": 2.122, "bader_charge_e": -1.34}}, "mean_stress_in_the_plane_GPa": 1.1, "rms_shift_from_the_pure_phase_A": 0.15, "share_of_Hf_and_Zr_with_eight_bonds_of_those_that_vacancies_allow": 0.95}, "r²SCAN": {"a_b_c_A": [5.281, 5.062, 5.081], "angles_deg": [89.6, 88.6, 90.0]}, "PBEsol": {"a_b_c_A": [5.247, 5.041, 5.055], "angles_deg": [89.6, 88.8, 90.0]}, "LDA": {"a_b_c_A": [5.197, 5.007, 5.011], "angles_deg": [89.7, 89.2, 90.0]}, "gap_eV": {"r²SCAN+rVV10": 4.29, "r²SCAN": 4.3, "PBEsol": 3.86, "LDA": 3.9, "HSE06": 5.42}, "last_filled_and_first_empty_levels'_shifts_from_the_polar_phase_eV": {"HSE06": [-0.15, 0.13]}, "lowest_sites_found": [{"what": "anion vacancy", "bonded_sites": ["Ga", "Zr", "Zr", "Zr"], "nearest_dopant_A": 2.4}]}, "best-oriented polar": {"search": "PET-MAD relaxed 18 starts, of which 18 kept this phase, and r²SCAN+rVV10 refined 2.", "r²SCAN+rVV10": {"a_b_c_A": [5.261, 5.051, 5.078], "angles_deg": [90.4, 90.2, 90.0], "volume_per_cation_site_A3": 33.73, "by_element": {"Ga": {"coordination": 4.9, "bond_A": 1.959, "bader_charge_e": 2.01}, "Zr": {"coordination": 6.6, "bond_A": 2.139, "bader_charge_e": 2.69}, "O": {"coordination": 3.3, "bond_A": 2.127, "bader_charge_e": -1.34}}, "mean_stress_in_the_plane_GPa": 0.0}, "r²SCAN": {"a_b_c_A": [5.281, 5.062, 5.091], "angles_deg": [90.4, 90.1, 90.0]}, "PBEsol": {"a_b_c_A": [5.247, 5.041, 5.067], "angles_deg": [90.4, 90.2, 90.0]}, "LDA": {"a_b_c_A": [5.197, 5.007, 5.028], "angles_deg": [90.4, 90.3, 90.0]}, "gap_eV": {"r²SCAN+rVV10": 4.02, "r²SCAN": 4.04, "PBEsol": 3.57, "LDA": 3.6, "HSE06": 5.14}, "last_filled_and_first_empty_levels'_shifts_from_the_polar_phase_eV": {"HSE06": [0.0, 0.0]}}, "non-polar orthorhombic (Pbcn)": {"not_found": "It wasn't found without stress, so it wasn't tried as a film."}}, "r²SCAN+rVV10_structure_of_the_polar_phase": {"cell_A": [[10.522, 0.0, 0.0], [0.0, 10.101, 0.0], [-0.034, -0.066, 10.156]], "fractional_positions": {"Ga": "0.0002 0.0038 0.0069; 0.2246 0.4937 0.2659", "Zr": "0.0137 0.0067 0.5014; 0.9874 0.2389 0.2469; 0.9850 0.2364 0.7582; 0.0213 0.5077 0.0047; 0.0116 0.5054 0.5021; 0.9962 0.7455 0.2490; 0.9837 0.7453 0.7498; 0.2352 0.0095 0.2459; 0.2423 0.0122 0.7432; 0.2628 0.2501 0.0121; 0.2646 0.2425 0.4985; 0.2332 0.5090 0.7469; 0.2714 0.7284 0.0163; 0.2613 0.7349 0.4895; 0.5091 0.0103 0.9970; 0.5145 0.0078 0.4964; 0.4865 0.2485 0.2503; 0.4831 0.2472 0.7507; 0.5217 0.5103 0.9955; 0.5133 0.5084 0.4952; 0.4917 0.7437 0.2505; 0.4782 0.7431 0.7443; 0.7358 0.0093 0.2450; 0.7319 0.0083 0.7490; 0.7627 0.2438 0.9987; 0.7663 0.2415 0.4993; 0.7409 0.5072 0.2494; 0.7355 0.5116 0.7459; 0.7700 0.7473 0.9992; 0.7643 0.7418 0.4961", "O": "0.1379 0.1463 0.1329; 0.1141 0.1391 0.3797; 0.1380 0.1456 0.6312; 0.1044 0.0973 0.8839; 0.0704 0.4028 0.1771; 0.1812 0.4067 0.4300; 0.0652 0.4070 0.6808; 0.1809 0.4045 0.9196; 0.1538 0.6244 0.1388; 0.1092 0.6387 0.3804; 0.1333 0.6431 0.6280; 0.1188 0.6573 0.8854; 0.0880 0.8911 0.1315; 0.1723 0.8971 0.4065; 0.0741 0.9061 0.6752; 0.3867 0.1136 0.1262; 0.3641 0.1040 0.3753; 0.3849 0.1070 0.6262; 0.3540 0.1188 0.8765; 0.3201 0.3545 0.1826; 0.4344 0.3367 0.4318; 0.3179 0.3448 0.6754; 0.4335 0.3450 0.9300; 0.4066 0.6247 0.1123; 0.3592 0.5994 0.3613; 0.3823 0.6076 0.6186; 0.3663 0.6070 0.8717; 0.3281 0.8489 0.1740; 0.4293 0.8379 0.4259; 0.3145 0.8437 0.6644; 0.3928 0.8636 0.9097; 0.6354 0.1439 0.1235; 0.6151 0.1426 0.3734; 0.6347 0.1435 0.6243; 0.6049 0.1421 0.8752; 0.5724 0.4099 0.1751; 0.6823 0.4078 0.4270; 0.5670 0.4120 0.6774; 0.6868 0.4111 0.9227; 0.6498 0.6420 0.1246; 0.6156 0.6403 0.3736; 0.6321 0.6458 0.6220; 0.6137 0.6499 0.8728; 0.5717 0.9064 0.1675; 0.6774 0.9050 0.4196; 0.5643 0.9082 0.6741; 0.6717 0.9060 0.9236; 0.8892 0.1013 0.1173; 0.8644 0.1050 0.3729; 0.8871 0.1070 0.6243; 0.8493 0.1191 0.8680; 0.8202 0.3388 0.1771; 0.9316 0.3403 0.4251; 0.8202 0.3430 0.6773; 0.9378 0.3398 0.9329; 0.8979 0.6120 0.1263; 0.8655 0.6081 0.3749; 0.8824 0.6089 0.6250; 0.8674 0.6107 0.8759; 0.8270 0.8452 0.1758; 0.9305 0.8444 0.4220; 0.8188 0.8451 0.6708; 0.9299 0.8571 0.9182"}}, "run_times": ["one phase's search with PET-MAD, and its r²SCAN+rVV10 relaxations in our DFT code, 5 runs (95 atoms): 489 to 1,131 s each on 4 vCPUs (AMD EPYC).", "one phase's search with PET-MAD, and its r²SCAN+rVV10 relaxations in our DFT code, 5 runs (95 atoms): 830 to 1,682 s each on 8 vCPUs (AMD EPYC).", "tighter r²SCAN+rVV10 relaxations of the phases in our DFT code, 6 runs (95 atoms): 46 to 74 s each on 8 vCPUs (AMD EPYC, AMD EPYC 9755).", "one phase's r²SCAN+rVV10 relaxations in our DFT code as a clamped film, with starts and steps from PET-MAD, 5 runs (95 atoms): 228 to 567 s each on 8 vCPUs (AMD EPYC, AMD EPYC 9755, Intel Xeon).", "r²SCAN+rVV10 single points in our DFT code, with a search for lower electronic states and Bader charges (95 atoms): 1,723 s on 8 vCPUs (AMD EPYC 9755).", "the phases, bands and saddle relaxed again in r²SCAN, in our DFT code, with steps from PET-MAD (95 atoms): 1,187 s on 8 vCPUs (AMD EPYC 9755).", "tighter r²SCAN relaxations of the phases in our DFT code (95 atoms): 230 s on 8 vCPUs (AMD EPYC 9755).", "r²SCAN single points in our DFT code, with a search for lower electronic states (95 atoms): 867 s on 8 vCPUs (AMD EPYC 9755).", "the phases, bands and saddle relaxed again in PBEsol, in our DFT code, with steps from PET-MAD (95 atoms): 980 s on 8 vCPUs (AMD EPYC 9755).", "tighter PBEsol relaxations of the phases in our DFT code (95 atoms): 260 s on 8 vCPUs (AMD EPYC 9755).", "PBEsol single points in our DFT code, with a search for lower electronic states (95 atoms): 196 s on 8 vCPUs (AMD EPYC 9755).", "the phases, bands and saddle relaxed again in LDA, in our DFT code, with steps from PET-MAD (95 atoms): 1,202 s on 8 vCPUs (Intel Xeon 6975P-C).", "tighter LDA relaxations of the phases in our DFT code (95 atoms): 148 s on 8 vCPUs (AMD EPYC 9755).", "LDA single points in our DFT code, with a search for lower electronic states (95 atoms): 174 s on 8 vCPUs (AMD EPYC 9755).", "HSE06 single points in our DFT code, with a search for lower electronic states, 2 runs (95 atoms): 11 to 56 s each on one H100."]}